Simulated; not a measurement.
{"formula": "SrAu2GaSn", "space_group": "I-4m2", "property": "Mössbauer parameters", "of": {"nucleus": "197Au"}, "method": {"name": "r²SCAN", "program": "dft", "known_error": "Those of linear gold(I) were 11 to 38% too small, and those of square-planar gold(III) up to 1.9 mm/s off, most of all where the measured one is near zero."}, "notes": ["Spin–orbit coupling is left out, which can move the gradients at and beside Au and Sn. In our tests it moved some heavy elements' by next to nothing, and Bi's in Bi₂Se₃ by over half.", "Where the asymmetry is near 1, the signs and Vzz's axis say little.", "The line was fitted to shifts from −1.47 to +2.45 mm/s, so one outside that range may be further off."], "structure": {"cell": {"a": 4.48, "c": 11.719}, "sites": [["Sr", "2a", 0, 0, 0], ["Au", "4e", 0, 0, 0.3823], ["Ga", "2c", 0, 0.5, 0.25], ["Sn", "2d", 0, 0.5, 0.75]], "relaxed_in": "r²SCAN", "starting_structure": "a calculated one from the Alexandria database"}, "values": {"sites": {"Au": {"isomer_shift_mm_per_s": null, "quadrupole_splitting_mm_per_s": -1.18, "Vzz_1e21_V_per_m2": -9.95, "asymmetry": 0.85, "Vzz_axis": "along c (towards a neighbouring Au)"}}}, "ground_state": {"method": "r²SCAN", "program": "dft", "energy_above_hull_meV_per_atom": 53, "magnetic_order": "none"}, "notes_on_the_results": {"notes": ["The parameters are for atoms at rest. Velocities are for the γ ray of 77.3 keV. The splitting has the sign of eQVzz, for the ground level's tabulated quadrupole moment Q of +547 mb (Stone, IAEA, INDC(NDS)-0833, 2021).", "At Au the isomer shift comes out as +3.98 mm/s.", "By Löwdin's projections in the DFT code, Au's d orbitals hold 9.62 electrons, and dxy + dx²−y² − (dxz + dyz)/2 − dz² is −0.03, with z along the axis of Vzz. These counts move charge from anions to cations, so they compare only between sites with like neighbours, and to about 0.03 electron. A positive imbalance makes Vzz more positive, but uneven p orbitals, which aren't counted, often outweigh it.", "The isomer shift is against a source in Pt, from the density at the nucleus by a straight line that is fitted to the measured shifts of 12 sites. It misses those by nearly a fifth of their range, so the shift isn't given as a value.", "The remaining notes are on the crystal's structure and ground state.", "The crystal lies 53 meV per atom above another structure of this formula, one from OQMD in space group P4/nmm."]}, "run_times": {"this_property": ["r²SCAN single point with electric field gradients (5 atoms, 3,888 k-points): 95 s on 4 vCPUs (Intel Xeon).", "r²SCAN single point with electric field gradients on a coarser k-mesh as a check (5 atoms, 1,600 k-points): 56 s on 4 vCPUs (Intel Xeon).", "r²SCAN single point (5 atoms, 864 k-points): 23 s on 4 vCPUs (AMD EPYC).", "Together these used 12 vCPU-minutes."]}}